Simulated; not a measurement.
{"formula": "KAgBaCl4", "space_group": "P2_1/m", "property": "Bader charges", "method": {"name": "r²SCAN+rVV10, with Bader's analysis of the density", "program": "our DFT code", "known_error": "In our tests on over 100 crystals, our DFT code's and VASP's mean charges of an element differed by 0.01 e in the median, and by about 0.3 e at most, in perchlorates, where our DFT code's match a calculation with all the electrons."}, "notes": ["A Bader charge is not an oxidation state: in a salt it's usually smaller, and in an alloy it also counts how the atoms share the space.", "Our own script averages the atoms' charges, and gives any maximum of the density on a bond between two like atoms of a non-metal or metalloid to those atoms.", "The remaining notes are on the crystal's structure and ground state.", "r²SCAN+rVV10 puts Cu's and Ag's filled d levels too high, so such a compound's gap is typically 1 to 2 eV too narrow, and can close."], "structure": {"cell": {"a": 7.23, "b": 6.813, "c": 8.618, "beta": 108.64}, "sites": [["K", "2e", 0.2396, 0.25, 0.0587], ["Ag", "2e", 0.7528, 0.25, 0.7054], ["Ba", "2e", 0.2385, 0.25, 0.5619], ["Cl", "2e", 0.5598, 0.25, 0.8939], ["Cl", "2e", 0.5632, 0.25, 0.3973], ["Cl", "4f", 0.0195, 0.5109, 0.7414]], "relaxed_in": "r²SCAN+rVV10", "starting_structure": "a calculated one from the Alexandria database"}, "values": {"mean_charges_e": {"K": 0.87, "Ag": 0.49, "Ba": 1.6, "Cl": -0.74}, "mean_basin_volumes_Å3": {"K": 21.7, "Ag": 22.0, "Ba": 26.4, "Cl": 32.7}}, "ground_state": {"method": "r²SCAN+rVV10", "program": "our DFT code", "energy_above_hull_meV_per_atom": 77, "magnetic_order": "none"}, "run_times": {"this_property": ["Our DFT code, r²SCAN+rVV10 single point with Bader charges (14 atoms, 96 k-points): 17 s on 16 vCPUs (Intel Xeon)."]}}